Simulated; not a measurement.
{"formula": "MgCrAu14", "space_group": "P4/mmm", "property": "Mössbauer parameters", "of": {"nucleus": "197Au"}, "method": {"name": "r²SCAN", "program": "dft", "known_error": "Those of linear gold(I) were 11 to 38% too small, and those of square-planar gold(III) up to 1.9 mm/s off, most of all where the measured one is near zero. These runs use the DFT code's usual PAW data, as the ground state did."}, "notes": ["The hyperfine field rests on the calculated magnetic order, leaves out its orbital and dipolar parts, which can be as large, and isn't given as a value. It has hardly been tested at this nucleus, and may be several times off.", "Spin–orbit coupling is left out, which can move the gradients at and beside Au. In our tests it moved some heavy elements' by next to nothing, and Bi's in Bi₂Se₃ by over half.", "The gradients are those of the magnetic state, whose order, uneven filling of the orbitals or slight distortion can give a site a gradient or an asymmetry that the structure's symmetry forbids.", "Where the asymmetry is near 1, the signs and Vzz's axis say little.", "The remaining notes are on the crystal's structure and ground state.", "r²SCAN puts the magnetic metals Cr, Fe and Co too low in energy beside many of their compounds, so one that has been made can seem unstable, most of all where that element is among its competing phases.", "r²SCAN can give a metal moments that are too large, or that the real one lacks, and can choose the wrong order."], "caution": "Some of these results are doubtful; see the notes after them.", "structure": {"cell": {"a": 5.787, "c": 8.288}, "sites": [["Mg", "1a", 0, 0, 0], ["Cr", "1c", 0.5, 0.5, 0], ["Au", "1b", 0, 0, 0.5], ["Au", "1d", 0.5, 0.5, 0.5], ["Au", "2e", 0, 0.5, 0.5], ["Au", "2f", 0, 0.5, 0], ["Au", "8r", 0.2501, 0.2501, 0.2446]], "relaxed_in": "r²SCAN", "starting_structure": "a calculated one from the Alexandria database"}, "values": {"sites": {"Au1": {"isomer_shift_mm_per_s": null, "quadrupole_splitting_mm_per_s": 0.08, "contact_hyperfine_field_T": null}, "Au2": {"isomer_shift_mm_per_s": null, "quadrupole_splitting_mm_per_s": 0.22, "Vzz_1e21_V_per_m2": 2.03, "asymmetry": 0, "Vzz_axis": "along c", "contact_hyperfine_field_T": null}, "Au3": {"isomer_shift_mm_per_s": null, "quadrupole_splitting_mm_per_s": 0.11, "contact_hyperfine_field_T": null}, "Au4": {"isomer_shift_mm_per_s": null, "quadrupole_splitting_mm_per_s": 0.93, "Vzz_1e21_V_per_m2": 7.68, "asymmetry": 0.97, "Vzz_axis": "at right angles to c (towards a neighbouring Mg)", "contact_hyperfine_field_T": null}, "Au5": {"isomer_shift_mm_per_s": null, "quadrupole_splitting_mm_per_s": 0.45, "Vzz_1e21_V_per_m2": 3.72, "asymmetry": 0.91, "Vzz_axis": "along its bonds to Au and Mg", "contact_hyperfine_field_T": null}}}, "ground_state": {"method": "r²SCAN", "program": "dft", "energy_above_hull_meV_per_atom": 11, "magnetic_order": "ferromagnetic"}, "notes_on_the_results": {"notes": ["The parameters are for atoms at rest. Velocities are for the γ ray of 77.3 keV. The splitting has the sign of eQVzz, for the ground level's tabulated quadrupole moment Q of +547 mb (Stone, IAEA, INDC(NDS)-0833, 2021). A site's number counts its element's sites in the structure's order.", "At Au1 the isomer shift comes out as −0.73 mm/s.", "At Au1, a coarser mesh of k-points changes the quadrupole splitting by 0.06 mm/s.", "So its gradient, in 10²¹ V/m², isn't given as a value: Vzz = +0.72 along c and η = 0.", "At Au1 the calculation gives a contact hyperfine field of −50.9 T, counted as positive along the crystal's net spin moment.", "At Au2 the isomer shift comes out as −0.57 mm/s.", "At Au2, a coarser mesh of k-points changes the quadrupole splitting by 0.03 mm/s.", "At Au2 the calculation gives a contact hyperfine field of +15.3 T, counted as positive along the crystal's net spin moment.", "At Au3 the isomer shift comes out as −0.69 mm/s.", "At Au3, a coarser mesh of k-points changes the quadrupole splitting by 0.04 mm/s.", "So its gradient, in 10²¹ V/m², isn't given as a value: Vzz = +1.08 along c and η = 0.01.", "At Au3 the calculation gives a contact hyperfine field of +10.9 T, counted as positive along the crystal's net spin moment.", "At Au4 the isomer shift comes out as +0.85 mm/s.", "At Au4 the calculation gives a contact hyperfine field of −43.4 T, counted as positive along the crystal's net spin moment.", "At Au5 the isomer shift comes out as +0.18 mm/s.", "At Au5, a coarser mesh of k-points changes the quadrupole splitting by 0.05 mm/s.", "At Au5 the calculation gives a contact hyperfine field of −23.0 T, counted as positive along the crystal's net spin moment.", "By Löwdin's projections in the DFT code, Au2's d orbitals hold 9.79 electrons, and dxy + dx²−y² − (dxz + dyz)/2 − dz² is 0.00, with z along the axis of Vzz; Au4's d orbitals hold 9.76 electrons, and dxy + dx²−y² − (dxz + dyz)/2 − dz² is −0.02, with z along the axis of Vzz; Au5's d orbitals hold 9.77 electrons, and dxy + dx²−y² − (dxz + dyz)/2 − dz² is −0.01, with z along the axis of Vzz. These counts move charge from anions to cations, so they compare only between sites with like neighbours, and to about 0.03 electron. A positive imbalance makes Vzz more positive, but uneven p orbitals, which aren't counted, often outweigh it.", "The isomer shift is against a source in Pt, from the density at the nucleus by a straight line that is fitted to the measured shifts of 12 sites. It misses those by nearly a fifth of their range, so the shift isn't given as a value."]}, "run_times": {"this_property": ["r²SCAN single point with electric field gradients (16 atoms, 640 k-points, spin-polarised): 3.9 min on 16 vCPUs (Intel Xeon).", "r²SCAN single point with electric field gradients on a coarser k-mesh as a check (16 atoms, 288 k-points, spin-polarised): 3.9 min on 4 vCPUs (Intel Xeon).", "r²SCAN single point (16 atoms, 768 k-points, spin-polarised): 3.0 min on 16 vCPUs (Intel Xeon).", "Together these used 2.1 vCPU-hours."]}}